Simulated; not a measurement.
{"formula": "YbIn3", "space_group": "Pm-3m", "property": "sound speeds, the Debye temperature, and rough estimates of the thermal conductivity", "method": {"name": "Christoffel's equation for sound, starting from the crystal as relaxed in revPBE+D3", "program": "dft", "run_in": "revPBE+D3", "by_quantity": ["Debye temperature, longitudinal speed of sound, transverse speed of sound: revPBE+D3, from the elastic constants"], "in_general": "The elastic constants, from strained cells in the ground state's own method, give the speeds and the Debye temperature. Cahill's model gives the conductivity of a glass, and Slack's formula a rough one for the crystal, with no scattering calculated and the anharmonicity guessed from Poisson's ratio. In our test on 51 measured crystals, with r²SCAN's elastic constants, Slack's was typically off by a factor of 2.6, either way. The ground state's own program gives the stresses. Our own scripts fit the elastic constants to them, and apply the published formulas."}, "values": {"longitudinal_sound_speed_of_a_polycrystal_in_km/s": 3.33, "shear_sound_speed_of_a_polycrystal_in_km/s": 1.99, "Debye_mean_of_the_sound_speeds_in_km/s": 2.2, "highest_sound_speed_in_any_direction_in_km/s": 3.45, "lowest_sound_speed_in_any_direction_in_km/s": 1.79, "acoustic_impedance_of_a_polycrystal_in_MRayl": 30.1, "Debye_temperature_from_the_elastic_constants_in_K": 228, "least_lattice_thermal_conductivity_at_300_K_by_Cahill's_model_in_W/(m_K)": 0.48, "lattice_thermal_conductivity_at_300_K_by_Slack's_formula_in_W/(m_K)": null}, "structure": {"cell": {"a": 4.563}, "sites": [["Yb", "1a", 0, 0, 0], ["In", "3c", 0, 0.5, 0.5]], "relaxed_in": "revPBE+D3", "starting_structure": "a measured one from the Crystallography Open Database"}, "notes_on_the_results": {"notes": ["Sound, from the elastic constants by the DFT code's revPBE+D3: in a polycrystal 3.33 km/s lengthwise and 1.99 in shear, from a bulk modulus of 52.5 GPa, a shear modulus of 35.9 GPa and a density of 9.04 g/cm³. Its acoustic impedance is 30.1 MRayl.", "The three waves' speeds in km/s are 3.17, 2.14 and 2.14 along a. Over all directions they range from 1.79 to 3.45.", "Debye temperature: 228 K, from a mean speed of 2.20 km/s, which is over the single crystal's directions and weights the slowest waves most.", "Cahill's model gives 0.48 W/(m K) at 300 K for the conductivity that its lattice would have as a glass, which is roughly the least that it could have.", "In revPBE+D3 it is a metal, whose electrons carry and scatter heat, so Slack's estimate is left out."]}, "run_times": {"this_calculation": ["revPBE+D3 relaxation in a fixed cell for the elastic constants, 2 runs (4 atoms, 16×16×16 k-mesh, 1 step): 10 to 21 s each on 16 vCPUs."]}}